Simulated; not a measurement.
{"formula": "La5CO4", "space_group": "Immm", "property": "electric field gradients and quadrupole couplings", "method": {"name": "r²SCAN", "program": "dft", "known_error": "In our tests on 74 crystals, 83 quadrupole couplings of various elements lay typically 10% from the measured ones, and within 25% four times in five, though small ones can be far off."}, "notes": ["The gradients are for atoms at rest. Vzz is the tensor's principal value of largest size. A coupling is the size of eQVzz/h, for the isotope's tabulated quadrupole moment Q (Stone, IAEA, INDC(NDS)-0833, 2021). A site's number counts its element's sites in the structure's order."], "caution": "Some of these results are doubtful; see the notes after them.", "structure": {"cell": {"a": 3.715, "b": 5.223, "c": 18.409}, "sites": [["La", "2a", 0, 0, 0], ["La", "4i", 0, 0, 0.1996], ["La", "4i", 0, 0, 0.3999], ["C", "2d", 0.5, 0, 0.5], ["O", "4j", 0.5, 0, 0.1021], ["O", "4j", 0.5, 0, 0.2933]], "relaxed_in": "r²SCAN", "starting_structure": "a calculated one from the Alexandria database"}, "values": {"sites": {"La1": {"Vzz_1e21_V_per_m2": -24.9, "asymmetry": 0.03, "Vzz_axis": "along b (towards a neighbouring C)", "isotope": "139La", "quadrupole_coupling_size_MHz": 124, "highest_NQR_line_MHz": 26.6}, "La2": {"Vzz_1e21_V_per_m2": -5.19, "asymmetry": 0.65, "Vzz_axis": "along a", "isotope": "139La", "quadrupole_coupling_size_MHz": 25.8, "highest_NQR_line_MHz": 5.29}, "La3": {"Vzz_1e21_V_per_m2": 6.64, "asymmetry": 0.41, "Vzz_axis": "along b (towards a neighbouring O)", "isotope": "139La", "quadrupole_coupling_size_MHz": 33.1, "highest_NQR_line_MHz": 6.96}, "C": {"Vzz_1e21_V_per_m2": 0.77, "asymmetry": 0.44}, "O1": {"Vzz_1e21_V_per_m2": -0.56, "asymmetry": 0.2, "isotope": "17O", "quadrupole_coupling_size_MHz": 0.346, "highest_NQR_line_MHz": 0.103}, "O2": {"Vzz_1e21_V_per_m2": 0.84, "asymmetry": 0.2, "isotope": "17O", "quadrupole_coupling_size_MHz": 0.517, "highest_NQR_line_MHz": 0.154}}}, "ground_state": {"method": "r²SCAN", "program": "dft", "energy_above_hull_meV_per_atom": 25, "magnetic_order": "none"}, "notes_on_the_results": {"notes": ["At C, O1 and O2, a coarser mesh of k-points may change the gradient by up to a quarter, or by 0.04 × 10²¹ V/m² where it is small.", "The remaining notes are on the crystal's structure and ground state.", "Another structure of this formula, one built by analogy with a form of Ce₅CO₄, in space group I4/m, lies 22 meV per atom below the crystal."]}, "run_times": {"this_property": ["r²SCAN single point with electric field gradients, 2 runs (10 atoms): 15 s (1,200 k-points) and 23 s (2,592 k-points) on 16 vCPUs (AMD EPYC)."]}}